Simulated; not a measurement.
{"formula": "Fe3Si", "space_group": "Fm-3m", "property": "sound speeds, the Debye temperature, and rough estimates of the thermal conductivity", "method": {"name": "Christoffel's equation for sound, starting from the crystal as relaxed in BLYP", "program": "dft", "run_in": "BLYP", "by_quantity": ["Debye temperature, longitudinal speed of sound, transverse speed of sound: BLYP, from the elastic constants"], "in_general": "The elastic constants, from strained cells in the ground state's own method, give the speeds and the Debye temperature. Cahill's model gives the conductivity of a glass, and Slack's formula a rough one for the crystal, with no scattering calculated and the anharmonicity guessed from Poisson's ratio. In our test on 51 measured crystals, with r²SCAN's elastic constants, Slack's was typically off by a factor of 2.6, either way. The ground state's own program gives the stresses. Our own scripts fit the elastic constants to them, and apply the published formulas."}, "structure": {"cell": {"a": 5.681}, "sites": [["Fe", "4a", 0, 0, 0], ["Fe", "8c", 0.25, 0.25, 0.25], ["Si", "4b", 0.5, 0.5, 0.5]], "relaxed_in": "BLYP", "starting_structure": "a measured one from the Crystallography Open Database"}, "values": {"longitudinal_sound_speed_of_a_polycrystal_in_km/s": 6.42, "shear_sound_speed_of_a_polycrystal_in_km/s": 3.23, "Debye_mean_of_the_sound_speeds_in_km/s": 3.56, "highest_sound_speed_in_any_direction_in_km/s": 6.92, "lowest_sound_speed_in_any_direction_in_km/s": 2.39, "acoustic_impedance_of_a_polycrystal_in_MRayl": 45.5, "Debye_temperature_from_the_elastic_constants_in_K": 470, "least_lattice_thermal_conductivity_at_300_K_by_Cahill's_model_in_W/(m_K)": 1.17, "lattice_thermal_conductivity_at_300_K_by_Slack's_formula_in_W/(m_K)": null}, "notes_on_the_results": {"notes": ["Sound, from the elastic constants by the DFT code's BLYP: in a polycrystal 6.42 km/s lengthwise and 3.23 in shear, from a bulk modulus of 193 GPa, a shear modulus of 73.8 GPa and a density of 7.09 g/cm³. Its acoustic impedance is 45.5 MRayl.", "The three waves' speeds in km/s are 5.91, 3.94 and 3.94 along a. Over all directions they range from 2.39 to 6.92.", "Debye temperature: 470 K, from a mean speed of 3.56 km/s, which is over the single crystal's directions and weights the slowest waves most.", "Cahill's model gives 1.17 W/(m K) at 300 K for the conductivity that its lattice would have as a glass, which is roughly the least that it could have.", "In BLYP it is a metal, whose electrons carry and scatter heat, so Slack's estimate is left out."]}, "run_times": {"this_calculation": ["BLYP relaxation in a fixed cell for the elastic constants, 3 runs (4 atoms, 18×18×18 k-mesh, spin-polarised): from 9 s (1 step) to 32 s (3 steps) on 16 vCPUs, summing to 68 s."]}}